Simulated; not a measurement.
{"formula": "Ba3Zr2MoO9", "space_group": "C2/m", "property": "infrared spectrum", "method": {"name": "r²SCAN+U (U = 2.7 eV on Mo), from the harmonic vibrations at Γ and the Born charges, with those charges from Berry phases, and with the electronic permittivity in HSE06", "program": "dft", "known_error": "In our tests of r²SCAN on 200 measured infrared and Raman lines of 41 crystals, half of the frequencies were within 1.6% and nine in ten within 7%, soft ones worst, but no intensity was compared with a measurement; none of those tests was on a magnet."}, "notes": ["In our tests HSE06's electronic permittivity was 5% below the measured one in MnO, and 7 to 25% below PBEsol+U's in four oxides.", "By symmetry, the optical modes are 9Ag + 6Bg, seen in Raman spectra alone; and 11Au + 16Bu, seen in infrared spectra alone.", "Only a few kinds of bond are examined in naming a mode's motion, so it may also stretch others.", "The lines are at their harmonic, transverse frequencies. Stability away from Γ wasn't calculated. Intensities are areas, averaged over directions and for a mole of the formula as it's written. A relative one has the largest as 100, and is null where symmetry forbids the line. Brackets give the direction of the field that is absorbed. Only the main shares of the kinetic energy are given.", "The remaining notes are on the crystal's structure and ground state.", "The gap in r²SCAN+U may be too narrow, but a U on Mo or W can also open a gap in a crystal that is really a metal.", "r²SCAN+U can choose the wrong magnetic order, or give one to a crystal that really has none.", "With a U, an order of the d orbitals can distort a crystal far more than it really does."], "caution": "Some of these results are doubtful; see the notes after them.", "values": {"infrared_active_lines": 27, "strongest_line_cm-1": 501, "its_intensity_km_per_mol": 2516, "total_intensity_km_per_mol": 20965, "highest_polar_longitudinal_frequency_cm-1": 785, "lines": [{"frequency_cm-1": 92, "symmetry": "Bu (⊥ b)", "relative_intensity": 0, "raman_active": false, "kinetic_energy": "Ba 95%"}, {"frequency_cm-1": 96, "symmetry": "Ag", "relative_intensity": null, "raman_active": true, "kinetic_energy": "Ba 94%"}, {"frequency_cm-1": 96, "symmetry": "Bg", "relative_intensity": null, "raman_active": true, "kinetic_energy": "Ba 97%"}, {"frequency_cm-1": 97, "symmetry": "Ag", "relative_intensity": null, "raman_active": true, "kinetic_energy": "Ba 96%"}, {"frequency_cm-1": 99, "symmetry": "Bu (⊥ b)", "relative_intensity": 0, "raman_active": false, "kinetic_energy": "Ba 95%"}, {"frequency_cm-1": 100, "symmetry": "Au (∥ b)", "relative_intensity": 0, "raman_active": false, "kinetic_energy": "Ba 96%"}, {"frequency_cm-1": 117, "symmetry": "Au (∥ b)", "relative_intensity": 35, "raman_active": false, "kinetic_energy": "Ba 48%, O 33%"}, {"frequency_cm-1": 117, "symmetry": "Bu (⊥ b)", "relative_intensity": 35, "raman_active": false, "kinetic_energy": "Ba 48%, O 33%"}, {"frequency_cm-1": 125, "symmetry": "Bu (⊥ b)", "relative_intensity": 22, "raman_active": false, "kinetic_energy": "Ba 48%, O 28%, Zr 15%"}, {"frequency_cm-1": 132, "symmetry": "Au (∥ b)", "relative_intensity": 1, "raman_active": false, "kinetic_energy": "O 95%"}, {"frequency_cm-1": 140, "symmetry": "Bg", "relative_intensity": null, "raman_active": true, "kinetic_energy": "O 97%"}, {"frequency_cm-1": 143, "symmetry": "Au (∥ b)", "relative_intensity": 2, "raman_active": false, "kinetic_energy": "O 91%"}, {"frequency_cm-1": 143, "symmetry": "Bu (⊥ b)", "relative_intensity": 2, "raman_active": false, "kinetic_energy": "O 80%"}, {"frequency_cm-1": 152, "symmetry": "Bg", "relative_intensity": null, "raman_active": true, "kinetic_energy": "O 93%"}, {"frequency_cm-1": 156, "symmetry": "Ag", "relative_intensity": null, "raman_active": true, "kinetic_energy": "O 86%"}, {"frequency_cm-1": 196, "symmetry": "Au (∥ b)", "relative_intensity": 88, "raman_active": false, "kinetic_energy": "O 70%, Zr 24%"}, {"frequency_cm-1": 198, "symmetry": "Bu (⊥ b)", "relative_intensity": 89, "raman_active": false, "kinetic_energy": "O 70%, Zr 24%"}, {"frequency_cm-1": 248, "symmetry": "Bu (⊥ b)", "relative_intensity": 45, "raman_active": false, "kinetic_energy": "O 61%, Zr 33%"}, {"frequency_cm-1": 252, "symmetry": "Bu (⊥ b)", "relative_intensity": 56, "raman_active": false, "kinetic_energy": "Zr 55%, O 26%, Mo 15%"}, {"frequency_cm-1": 253, "symmetry": "Au (∥ b)", "relative_intensity": 50, "raman_active": false, "kinetic_energy": "O 68%, Zr 29%"}, {"frequency_cm-1": 262, "symmetry": "Au (∥ b)", "relative_intensity": 1, "raman_active": false, "kinetic_energy": "O 97%"}, {"frequency_cm-1": 267, "symmetry": "Ag", "relative_intensity": null, "raman_active": true, "kinetic_energy": "Zr 74%, O 22%"}, {"frequency_cm-1": 275, "symmetry": "Bg", "relative_intensity": null, "raman_active": true, "kinetic_energy": "Zr 77%, O 22%"}, {"frequency_cm-1": 280, "symmetry": "Bu (⊥ b)", "relative_intensity": 46, "raman_active": false, "kinetic_energy": "Mo 48%, O 44%"}, {"frequency_cm-1": 283, "symmetry": "Ag", "relative_intensity": null, "raman_active": true, "kinetic_energy": "Zr 83%, O 15%"}, {"frequency_cm-1": 290, "symmetry": "Au (∥ b)", "relative_intensity": 15, "raman_active": false, "kinetic_energy": "Mo 55%, O 36%"}, {"frequency_cm-1": 313, "symmetry": "Bu (⊥ b)", "relative_intensity": 45, "raman_active": false, "kinetic_energy": "O 54%, Mo 46%"}, {"frequency_cm-1": 324, "symmetry": "Bg", "relative_intensity": null, "raman_active": true, "kinetic_energy": "O 88%"}, {"frequency_cm-1": 348, "symmetry": "Ag", "relative_intensity": null, "raman_active": true, "kinetic_energy": "O 89%"}, {"frequency_cm-1": 356, "symmetry": "Bu (⊥ b)", "relative_intensity": 3, "raman_active": false, "kinetic_energy": "O 88%"}, {"frequency_cm-1": 362, "symmetry": "Au (∥ b)", "relative_intensity": 0, "raman_active": false, "kinetic_energy": "O 93%"}, {"frequency_cm-1": 396, "symmetry": "Ag", "relative_intensity": null, "raman_active": true, "kinetic_energy": "O 90%"}, {"frequency_cm-1": 403, "symmetry": "Bu (⊥ b)", "relative_intensity": 0, "raman_active": false, "kinetic_energy": "O 88%"}, {"frequency_cm-1": 488, "symmetry": "Bu (⊥ b)", "relative_intensity": 88, "raman_active": false, "kinetic_energy": "O 98%", "motion": "stretches Zr–O"}, {"frequency_cm-1": 501, "symmetry": "Au (∥ b)", "relative_intensity": 98, "raman_active": false, "kinetic_energy": "O 98%", "motion": "stretches Zr–O and Mo–O"}, {"frequency_cm-1": 501, "symmetry": "Bu (⊥ b)", "relative_intensity": 100, "raman_active": false, "kinetic_energy": "O 98%", "motion": "stretches Zr–O and Mo–O"}, {"frequency_cm-1": 528, "symmetry": "Bg", "relative_intensity": null, "raman_active": true, "kinetic_energy": "O 100%", "motion": "stretches Zr–O and Mo–O"}, {"frequency_cm-1": 536, "symmetry": "Bu (⊥ b)", "relative_intensity": 9, "raman_active": false, "kinetic_energy": "O 99%", "motion": "stretches Zr–O"}, {"frequency_cm-1": 539, "symmetry": "Au (∥ b)", "relative_intensity": 3, "raman_active": false, "kinetic_energy": "O 99%", "motion": "stretches Zr–O"}, {"frequency_cm-1": 579, "symmetry": "Ag", "relative_intensity": null, "raman_active": true, "kinetic_energy": "O 99%", "motion": "stretches Zr–O and Mo–O"}, {"frequency_cm-1": 764, "symmetry": "Ag", "relative_intensity": null, "raman_active": true, "kinetic_energy": "O 98%", "motion": "stretches Zr–O and Mo–O"}, {"frequency_cm-1": 784, "symmetry": "Bu (⊥ b)", "relative_intensity": 0, "raman_active": false, "kinetic_energy": "O 98%", "motion": "stretches Zr–O"}]}, "structure": {"cell": {"a": 10.247, "b": 5.866, "c": 7.218, "beta": 90.68}, "sites": [["Ba", "2a", 0, 0, 0], ["Ba", "4i", 0.3328, 0, 0.6645], ["Zr", "4i", 0.3329, 0, 0.1695], ["Mo", "2c", 0, 0, 0.5], ["O", "2b", 0, 0.5, 0], ["O", "4e", 0.25, 0.25, 0], ["O", "4i", 0.169, 0, 0.3353], ["O", "8j", 0.0794, 0.2444, 0.6632]], "relaxed_in": "r²SCAN+U (U = 2.7 eV on Mo)", "starting_structure": "a calculated one from the Alexandria database"}, "ground_state": {"method": "r²SCAN+U", "program": "dft", "energy_above_hull_meV_per_atom": 1, "magnetic_order": "antiferromagnetic"}, "notes_on_the_results": {"notes": ["The second strongest line, at 501 cm⁻¹, is 98% as strong as the strongest, so a small error could make them change places.", "The Born charges, as means over directions and each element's atoms, are 2.74 for Ba, 6.28 for Zr, 5.29 for Mo and −2.90 for O. A line's dipole needn't follow from the mean Born charges, since their principal values run from 4.08 to 6.01 for Mo and from −5.05 to −1.71 for O.", "The remaining notes are on the crystal's structure and ground state.", "The crystal's relaxation began in space group P-3m1 with 15 atoms in the primitive cell, and didn't keep that symmetry."]}, "run_times": {"this_property": ["r²SCAN+U finite-difference Γ-point phonons with their ground state (30 atoms, 60 k-points, spin-polarised): 34 min on 16 vCPUs (AMD EPYC).", "r²SCAN+U single point with Berry-phase polarisation, 28 runs (30 atoms, 7×7×7 k-mesh, spin-polarised): 81 s to 6.7 min each on 16 vCPUs, summing to 2.0 h.", "HSE06 single point (30 atoms, 24 k-points, spin-polarised): 14 min on 16 vCPUs (AMD EPYC).", "HSE06 DFPT permittivity and Born charges with their ground state (30 atoms, 24 k-points, spin-polarised): 1.7 h on 32 vCPUs (AMD EPYC).", "Together these used 100 vCPU-hours."]}}